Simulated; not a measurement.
{"fragment": "CHCHCHCHC", "formula": "C5H4", "face": "NiSi(010)", "about": "Part of a network of reactions for the thermal atomic layer deposition of NiSi on itself. The slab was cut from the crystal at rev-vdW-DF2's lattice (a = 5.156, b = 3.364, c = 5.600 Å), and is 6.7 Å thick, with its lowest 40% of atoms held and Ni and Si outermost. In rev-vdW-DF2 its surface energy is 16% above that of the lowest face that was tried, (111), at chemical potentials midway between those of the film's equilibria with its two neighbouring solids. In rev-vdW-DF2's tests of this slab with Cl, CO and an adatom, a finer k-mesh than the energies' moved an energy of adsorption by up to 0.01 eV (0.9%), a wider cell (where the site was the same) by 0.05 eV (3.9%), and more held layers by 0.03 eV (2.3%), where the percentages are of those energies' mean size. Large adsorbates in the wide cell also shift the top atoms sideways, by up to 0.5 Å, which those tests don't cover. ", "method": "Plane-wave PAW DFT. rev-vdW-DF2 made the structures and vibrations, from starts that learned potentials proposed, and r²SCAN+rVV10, optB88-vdW and RPBE are single points on those structures. optB88-vdW is close kin to rev-vdW-DF2, so their agreement shows little, and RPBE has no dispersion, so it binds large fragments too weakly. A star marks what is adsorbed. Each fragment is alone in its cell on a clean face, where a film that grows is crowded and rough. Energies are electronic, with no zero-point energy unless they say so. The slab is Ni40Si40, with its lowest 32 atoms held, in a cell of 1.16 nm² by 22.5 Å, with a dipole correction. Its k-mesh is 2×2 shifted for structures and 3×3 shifted for energies, which are extrapolated from a Gaussian smearing of 0.2 eV. Each energy had a search for lower electronic states. rev-vdW-DF2's also tested for a magnet, and the other methods have spin only where it found one. Free molecules and solids were relaxed in rev-vdW-DF2 too, in cells and meshes of their own, and each method has one cutoff for them and the slab. Atoms count as bonded within 1.22 times the sum of their covalent radii plus 0.1 Å, and hollows of different stacking aren't told apart. Wavenumbers are with the slab held still, so by the reduced mass the stretch of a bond to one of its atoms is too low, by up to about half where that atom is much the lighter.", "search": "The learned potential PET-MAD relaxed 112 starts, which were made by docking it at random sites. It then tried 96 changes to the lowest. Another learned potential relaxed 144 more starts. DFT relaxed 5 of the proposed structures.", "known_errors": ["Against 9 binding energies of H, O and small molecules on Ru, Rh and Ir, derived from measurements, the mean absolute error was 0.33 eV (29% of the mean size) in rev-vdW-DF2, 0.49 (43%) in r²SCAN+rVV10, 0.33 (29%) in optB88-vdW and 0.29 (25%) in RPBE. In rev-vdW-DF2, all of them were too strong. RPBE's error is mostly that of NH₃ and two alkanes, which it binds too weakly or not at all. In rev-vdW-DF2, 7 differences between them of over 0.2 eV (0.61 on average) were 25% off, and 100% had the right sign. So rev-vdW-DF2 missed our pass mark (0.2 eV and 25%, with differences under 50% off and 85% right in sign). Trends between faces are barely tested. No measured case had a halogen, a precursor or a large ligand, or was on Mo or a compound.", "A random 75 early fragments were searched again, about three times as hard and from another seed. In rev-vdW-DF2 that found a state over 0.1 eV lower (3% of a mean formation energy) in 6 of them, by at most 0.8 eV. The larger ones among them had had about 50 to 65 starts on PET-MAD, where later ones have 112."], "first_starts_that_became_something_else_on_PET-MAD": {"cyclo[CCHCHCHCH]*": 6, "cyclo[CH(CHC)CHCH]*": 2, "CHCHCHCCH*": 1}, "formation_energy_eV": {"reaction": "5 CH4(g) → CHCHCHCHC* + 8 H2(g)", "rev-vdW-DF2": 4.61, "r²SCAN+rVV10": 5.09, "optB88-vdW": 4.57, "RPBE": 6.3, "range": "1.73 eV, 34% of their mean size (0.52 eV without RPBE)", "signs": "agree"}, "in_rev-vdW-DF2": {"bonded": "C to 2 Si; C to 1 Ni (×3); C to 1 Ni and 1 Si", "bonds_to_the_slab_Å": {"C1–Si(s)": [1.86, 1.87], "C2–Ni(s)": [2.06], "C4–Ni(s)": [2.12], "C6–Ni(s)": [2.19], "C8–Si(s)": [1.89], "C8–Ni(s)": [2.05]}, "own_bonds_Å": {"C1–C2": 1.43, "C2–H3": 1.09, "C2–C4": 1.42, "C4–H5": 1.09, "C4–C6": 1.43, "C6–H7": 1.1, "C6–C8": 1.43, "C8–H9": 1.1}, "bader_charge_e": -2.39, "bader_charges_e": {"C1": -1.48, "C2": -0.09, "H3": 0.04, "C4": -0.09, "H5": 0.04, "C6": -0.09, "H7": 0.05, "C8": -0.81, "H9": 0.03}, "work_function_eV": {"clean": 5.01, "with_it": 4.45}, "d_band_centre_of_the_bonded_atoms_when_clean_eV": -1.77, "largest_move_of_a_slab_atom_Å": 1.04, "wavenumbers_cm-1": "156 237 284 309 344 411 440 529 570 685 755 821 854 874 919 925 1064 1137 1204 1250 1355 1420 1424 2971 3020 3024 3076", "poses_and_their_eV_above_it_on_the_structures_mesh": [["C to 2 Si; C to 1 Ni (×3); C to 1 Ni and 1 Si", 0.0], ["C to 1 Ni and 2 Si; C to 1 Ni (×3); C to 2 Si", 0.41], ["C to 1 Ni and 2 Si; C to 1 Ni; C to 2 Si", 0.42], ["C to 2 Ni and 1 Si; C to 1 Ni; C to 2 Si", 0.83]], "structure_Å": "C1 0.00 0.00 0.80; C2 -1.01 0.48 1.69; H3 -0.94 1.49 2.09; C4 -2.10 -0.32 2.15; H5 -2.81 0.15 2.83; C6 -2.21 -1.74 1.99; H7 -2.98 -2.22 2.61; C8 -1.27 -2.58 1.32; H9 -1.21 -3.62 1.68; Si(s) 1.32 1.05 0.00; Si(s) 0.18 -1.81 0.39; Ni(s) -2.33 0.25 0.13; Ni(s) -2.84 -2.42 0.00"}, "notes_on_the_results": {"doubts": ["It moves an atom of the slab by 1.04 Å, so it doesn't simply lie on the face as that was cut."]}, "run_times": ["a search for a fragment's poses with the learned potential PET-MAD (89 atoms): 1,019 s on 16 vCPUs (Intel Xeon).", "relaxations with a learned potential, and not DFT (89 atoms): 16 s on one shared H100.", "rev-vdW-DF2 relaxation of a slab, 6 runs (80 to 89 atoms): 40 to 348 s each on 16 vCPUs (AMD EPYC, Intel Xeon).", "rev-vdW-DF2 single point on a slab, with a search for lower electronic states, 3 runs (80 to 89 atoms): 25 to 288 s each on 16 vCPUs (AMD EPYC, Intel Xeon).", "r²SCAN+rVV10 single point on a slab, with a search for lower electronic states, 2 runs (80 to 89 atoms): 182 to 243 s each on 16 vCPUs (AMD EPYC, Intel Xeon).", "optB88-vdW single point on a slab, with a search for lower electronic states, 2 runs (80 to 89 atoms): 48 to 57 s each on 16 vCPUs (AMD EPYC, Intel Xeon).", "RPBE single point on a slab, with a search for lower electronic states, 2 runs (80 to 89 atoms): 28 to 120 s each on 16 vCPUs (AMD EPYC, Intel Xeon).", "rev-vdW-DF2 force constants of an adsorbate by finite differences in the DFT code, 2 runs (89 atoms): 499 to 665 s each on 16 vCPUs (AMD EPYC, Intel Xeon)."]}